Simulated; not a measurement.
{"formula": "AlAs", "space_group": "P6_3mc", "property": "Seebeck coefficient against doping and temperature", "of": {"carriers": "holes"}, "method": {"name": "Boltzmann equation at a constant relaxation time, on r²SCAN's bands with spin–orbit coupling", "program": "The DFT code and BoltzTraP2 26.3.1", "known_error": "In our only tests with gaps over 1 eV in r²SCAN, on three oxides and TiCoSb, whose gaps reach 2.2 eV, it fell short of all 14 measured coefficients, typically by a third."}, "notes": ["BoltzTraP2 interpolated the bands from 332 k-points that symmetry leaves distinct, and misses further points near the edges by about 1 meV.", "Each mass is that of one parabolic band with as many holes and the same conductivity or Seebeck coefficient.", "The values without an axis are for grains of all orientations side by side.", "While one sign of carrier conducts, the coefficient depends on how the relaxation time changes with energy, and not on its length. The second set of values has scattering in proportion to the density of states, which in doped crystals missed measurements by more, nearly always falling short, and sometimes had the wrong sign.", "Doping only moves the Fermi level in the static crystal's bands, which is crude at 10²¹ per cm³. Phonon drag and polarons are left out, and whether the crystal can be so doped or so heated isn't calculated.", "The remaining notes are on the crystal's structure and ground state.", "The gap in r²SCAN is typically 20 to 30% too narrow, by our tests."], "values": {"net_doping_per_cm3": [1e+18, 1e+19, 1e+20, 1e+21], "seebeck_coefficient_microvolt_per_K": {"300 K": [445, 260, 124, 40], "600 K": [578, 383, 204, 81], "900 K": [650, 453, 264, 118]}, "seebeck_coefficient_with_scattering_by_density_of_states_microvolt_per_K": {"300 K": [342, 162, 68, 13], "600 K": [478, 286, 130, 35], "900 K": [555, 359, 181, 59]}, "seebeck_coefficient_by_axis_microvolt_per_K": {"a": {"300 K": [433, 249, 120, 39], "600 K": [570, 376, 200, 79], "900 K": [644, 448, 260, 115]}, "c": {"300 K": [490, 299, 134, 44], "600 K": [598, 401, 213, 86], "900 K": [662, 465, 273, 123]}}, "conductivity_over_relaxation_time_1e18_per_ohm_m_s": {"300 K": [0.04, 0.38, 3.4, 30], "600 K": [0.034, 0.34, 3.3, 30], "900 K": [0.033, 0.32, 3.2, 30]}, "conductivity_over_relaxation_time_by_axis_1e18_per_ohm_m_s": {"a": {"300 K": [0.048, 0.44, 3.6, 31], "600 K": [0.038, 0.37, 3.5, 31], "900 K": [0.035, 0.34, 3.3, 30]}, "c": {"300 K": [0.025, 0.26, 2.9, 28], "600 K": [0.028, 0.28, 2.9, 28], "900 K": [0.029, 0.29, 2.9, 29]}}, "fermi_level_below_the_valence_band_top_eV": {"300 K": [-0.06, 0.0, 0.09, 0.34], "600 K": [-0.2, -0.08, 0.06, 0.32], "900 K": [-0.36, -0.18, 0.01, 0.31]}, "conductivity_mass_in_electron_masses": {"300 K": [0.7, 0.74, 0.84, 0.95], "600 K": [0.82, 0.82, 0.86, 0.95], "900 K": [0.87, 0.87, 0.88, 0.95]}, "seebeck_mass_in_electron_masses": {"300 K": [0.69, 0.74, 1.0, 1.3], "600 K": [0.96, 0.98, 1.1, 1.4], "900 K": [1.1, 1.1, 1.2, 1.5]}, "highest_power_factor_over_relaxation_time_1e10_W_per_m_K2_s": {"300 K": 5.3, "600 K": 20, "900 K": 41}, "doping_at_that_power_factor_per_cm3": {"300 K": 2e+20, "600 K": 1e+21, "900 K": 1e+21}, "seebeck_coefficient_at_that_power_factor_microvolt_per_K": {"300 K": 99, "600 K": 81, "900 K": 118}, "with_a_coefficient_of_at_least_100_microvolt_per_K": {"highest_power_factor_over_relaxation_time_1e10_W_per_m_K2_s": {"300 K": 5.3, "600 K": 18}, "doping_at_that_power_factor_per_cm3": {"300 K": 2e+20, "600 K": 6e+20}, "seebeck_coefficient_at_that_power_factor_microvolt_per_K": {"300 K": 101, "600 K": 101}}, "gap_of_these_bands_eV": 2.03}, "structure": {"cell": {"a": 4.007, "c": 6.586}, "sites": [["Al", "2b", "1/3", "2/3", 0], ["As", "2b", "1/3", "2/3", 0.3744]], "relaxed_in": "r²SCAN", "starting_structure": "a calculated one from the Alexandria database"}, "ground_state": {"method": "r²SCAN", "program": "dft", "energy_above_hull_meV_per_atom": 6, "magnetic_order": "none"}, "notes_on_the_results": {"notes": ["The bands have a gap of 2.03 eV, against a gap of 2.13 eV without spin–orbit coupling.", "Within 0.3 eV of their top, the valence bands have maxima at Γ (one valley) and at Γ (one valley, 0.08 eV lower).", "The highest power factor is sought among the dopings of 10¹⁷ to 10²¹ per cm³ that give the coefficient the carriers' own sign, and leave the Fermi level within 0.5 eV of the gap. At 600 and 900 K it is still rising at one of those limits. At 300 and 600 K its coefficient is under 100 μV/K in size, so the carriers' own conduction of heat would leave a poor thermoelectric.", "The remaining notes are on the crystal's structure and ground state.", "The crystal lies 6 meV per atom above another structure of this formula, a measured one (COD 1540257) in space group F-43m."]}, "run_times": {"this_property": ["r²SCAN+SOC single point with band energies (4 atoms, 144 k-points, bands at 48 k-points): 13 s on 4 vCPUs (AMD EPYC).", "r²SCAN+SOC single point with band energies, 2 runs (4 atoms, 144 k-points): 6 s (bands at 131 k-points) and 7 s (bands at 189 k-points) on 16 vCPUs (AMD EPYC).", "BoltzTraP2, band interpolation and Boltzmann transport (4 atoms, 14 bands, 332 irreducible k-points): 10 s on 4 vCPUs (Intel Xeon).", "BoltzTraP2, band interpolation and search for valleys (4 atoms, 14 bands, 332 irreducible k-points): 5 s on 4 vCPUs (Intel Xeon).", "Together these used 5.3 vCPU-minutes."]}}